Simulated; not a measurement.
{"formula": "YInBr6", "space_group": "C2", "property": "one free layer's structure and bands, and the energy to peel it off the crystal", "method": {"name": "r²SCAN+rVV10, with HSE06 for the gap that is marked so", "program": "dft", "known_error": "In our tests its exfoliation energies lay within the wide scatter of measurements for three crystals and 35% under the one measurement for a fourth, the gaps of 11 monolayers were on average a fifth narrower than tunnelling spectra give on a substrate (which itself narrows them), and the ionisation energies of three dichalcogenides were within 0.15 eV of the usual values on a substrate, so that with the narrow gaps their affinities came out 0.4 to 0.6 eV too large, while wide-gap BN's ionisation energy was 1.5 eV too small. Those tests were all without HSE06."}, "notes": ["The layer's values leave out spin–orbit coupling.", "The shortest contact between the crystal's layers is Br–Br.", "The layer was relaxed with about 14 Å of vacuum between its images, keeping its symmetry, and wasn't tested for distortions or unstable vibrations. Its cell is converged to about 0.3% by its stress, with any steps made between relaxations in fixed cells.", "The space group and the ground state are the bulk crystal's, as are the sizes of the errors in the later notes, though their warnings about the method hold for the layer too.", "The remaining notes are on the crystal's structure and ground state.", "The gap of a halide in r²SCAN+rVV10 is typically 25 to 35% too narrow, by our tests."], "caution": "Some of these results are doubtful; see the notes after them.", "values": {"exfoliation_energy_meV_per_Å2": 10.9, "exfoliation_energy_meV_per_atom": 56, "layer_band_gap_eV": 3.44, "layer_gap_is_direct": true, "layer_valence_top_at": "Γ", "layer_conduction_bottom_at": "Γ", "layer_band_gap_hse06_eV": 4.12, "layer_ionisation_energy_eV": 7.77, "layer_electron_affinity_eV": 4.33, "layer_magnetic_order": "none", "layer_thickness_between_outermost_nuclei_Å": 3.15, "layer_strain_when_freed_percent": {"least": 0.2, "greatest": 0.3}, "layer_spacing_in_the_crystal_Å": 6.35, "shortest_contact_between_layers_Å": 3.87}, "structure": {"free_layer": {"layer_group_in_its_standard_setting": "p312", "cell": {"a": 6.902, "b": 6.902, "gamma": 120.0}, "columns": ["element", "x", "y", "height_Å"], "atoms": [["Y", 0.3333, 0.6667, 0.0], ["In", 0.0, 0.0, 0.0], ["Br", 0.0099, 0.6884, -1.577], ["Br", 0.3116, 0.3215, -1.577], ["Br", 0.6785, 0.9901, -1.577], ["Br", 0.0099, 0.3215, 1.577], ["Br", 0.3116, 0.9901, 1.577], ["Br", 0.6785, 0.6884, 1.577]], "relaxed_in": "r²SCAN+rVV10"}, "bulk_crystal": {"cell": {"a": 6.889, "b": 11.922, "c": 6.739, "beta": 109.65}, "sites": [["Y", "2a", 0, 0, 0], ["In", "2a", 0, 0.3325, 0], ["Br", "4c", 0.2333, 0.1719, 0.2513], ["Br", "4c", 0.2379, 0.3358, 0.7553], ["Br", "4c", 0.2546, 0.9903, 0.7525]], "relaxed_in": "r²SCAN+rVV10", "starting_structure": "a calculated one from the Open Quantum Materials Database"}}, "ground_state": {"method": "r²SCAN+rVV10", "program": "dft", "energy_above_hull_meV_per_atom": 12, "magnetic_order": "none"}, "notes_on_the_results": {"notes": ["Where the edges lie is less sure than the gap, since other valleys may come close.", "In HSE06, by the DFT code, at the same positions and without spin–orbit coupling, the layer's gap is 4.12 eV, direct or nearly so. The crystal's gap in HSE06 is 3.77 eV."]}, "run_times": {"this_property": ["r²SCAN+rVV10 single point, 9 runs (8 atoms): from 8 s to 15 s (both of those: 80 k-points) on 4 vCPUs, summing to 1.7 min.", "r²SCAN+rVV10 relaxation in a fixed cell, 4 runs (8 atoms, 16 k-points, cell with vacuum, 4 steps): 5 to 11 s each on 16 vCPUs, summing to 31 s.", "r²SCAN+rVV10 single point with band energies (8 atoms, 16 k-points, bands at 28 k-points, cell with vacuum): 5 s on 16 vCPUs (AMD EPYC).", "r²SCAN+rVV10 single point with band energies (8 atoms, 16 k-points, bands at 11 k-points, cell with vacuum): 11 s on 4 vCPUs (AMD EPYC).", "HSE06 single point with band energies, 2 runs (8 atoms): 11 s (3×3×3 k-mesh, bands at 3 k-points) and 24 s (12 k-points, bands at 5 k-points, cell with vacuum) on 16 vCPUs.", "Together these used 26 vCPU-minutes."]}}